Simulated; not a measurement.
{"material": "Au(111) on GaN(10−10) (wurtzite structure)", "family": "metal films on covalent crystals", "design": {"metal": "Au(111)", "substrate": "GaN(10-10)"}, "interface": "Au(111) on GaN(10−10) (wurtzite structure)", "metal_structure": "fcc", "model": "A clean film on a clean face, at 0 K. It is strained to a common cell with at least six of its atoms to a layer, and never to a smaller one or a multiple of that, even where the two lattices match, so it usually meets the face at many different sites. The work of adhesion is the work to part them, or twice the metal's surface energy if that is less. The contact angle follows from it by the Young–Dupré equation.", "method": "r²SCAN+rVV10 with PAW at 450 eV, in the DFT code. The learned potential PET-MAD searched for the face's reconstruction and the film's placing, and DFT relaxed the lowest that it found, with the ceramic's lower half held and the film's outer layers rigid. There is no dipole correction. Each material's crystal and surface energy, and an insulator's band edges, were calculated once beforehand, and aren't among this design's timed runs.", "check_against_measurements": {"summary": "This method failed its check. The work of adhesion was compared with published wetting, mostly read at second hand. Nearly all is of liquid drops, whose works were divided by 0.78, the median ratio of the liquids' measured tensions to the calculated surface energies. On 27 pairs, changes were 0.65 J/m² off, where 0.45 was allowed and predicting none gives 0.61, and the values were 0.7 J/m² too high on average, perhaps because the measured faces were oxidised. Changes of metal on one crystal were 0.44 off, against 0.70, and changes of crystal 0.92, against 0.36. The angle was not scored, and the height and the barrier are unchecked. Only six of the listed crystals were compared, and no film of Sb, Bi or a compound.", "properties": {}}, "caution": "Some of these results are doubtful; see the notes after them.", "work_of_adhesion_J_per_m2": 1.68, "work_to_part_J_per_m2": 1.68, "work_to_part_before_sides_relax_J_per_m2": 2.38, "work_to_part_by_PET_MAD_J_per_m2": 1.08, "given_back_as_sides_relax_J_per_m2": {"film": 0.35, "ceramic": 0.36}, "contact_angle_degrees": 68, "metal_surface_energy_J_per_m2": 1.22, "ceramic_surface_energy_mean_of_both_faces_J_per_m2": 2.07, "first_layer_above_highest_ceramic_atom_angstrom": 2.24, "first_layer_to_nearest_ceramic_atom": {"Au–Ga": {"least_angstrom": 2.51, "mean_angstrom": 2.83, "film_atoms": 13, "film_atoms_near_the_least": 7, "near_means_within_angstrom": 0.35}, "Au–N": {"least_angstrom": 2.18, "mean_angstrom": 2.81, "film_atoms": 13, "film_atoms_near_the_least": 6, "near_means_within_angstrom": 0.35}}, "in_the_top_angstrom_of_a_cell_of_the_bare_face": "2 N and 2 Ga", "area_angstrom2": 98.6, "film_principal_strains": [0.0525, -0.0104], "angle_as_laid_between_film_shortest_in_plane_bond_and_face_shortest_repeat_degrees": 15.2, "k_mesh": [3, 3, 1], "electron_barrier_with_HSE06_edges_eV": 1.51, "ceramic_HSE06_gap_on_its_mesh_eV": 3.25, "barrier_range_over_the_middle_atoms_eV": 0.39, "barrier_definition": "The bulk's HSE06 conduction edge, lined up on the electrostatic potential at the slab's middle atoms, less the slab's r²SCAN+rVV10 Fermi level. The range is the span of those atoms' line-ups. That span is between single sites of a thin, relaxed slab, and isn't the mean's error. In 173 test designs the innermost atoms alone moved the mean by at most about 0.25 eV.", "bulk_HSE06_and_r2SCAN_edges_seconds_on_16_CPUs": 12, "structure_relaxed_by_PET_MAD": {"cell_angstrom": [[0.0, 10.345, 0.0], [-9.529, -5.173, 0.0], [0.0, 0.0, 26.877]], "elements": ["Ga", "Ga", "Ga", "Ga", "Ga", "Ga", "N", "N", "N", "N", "N", "N", "Ga", "Ga", "Ga", "Ga", "Ga", "Ga", "N", "N", "N", "N", "N", "N", "Ga", "Ga", "Ga", "Ga", "Ga", "Ga", "N", "N", "N", "N", "N", "N", "Ga", "Ga", "Ga", "Ga", "Ga", "Ga", "N", "N", "N", "N", "N", "N", "Ga", "Ga", "Ga", "Ga", "Ga", "Ga", "N", "N", "N", "N", "N", "N", "Ga", "Ga", "Ga", "Ga", "Ga", "Ga", "N", "N", "N", "N", "N", "N", "Au", "Au", "Au", "Au", "Au", "Au", "Au", "Au", "Au", "Au", "Au", "Au", "Au", "Au", "Au", "Au", "Au", "Au", "Au", "Au", "Au", "Au", "Au", "Au", "Au", "Au", "Au", "Au", "Au", "Au", "Au", "Au", "Au", "Au", "Au", "Au", "Au", "Au", "Au", "Au", "Au", "Au", "Au", "Au", "Au", "Au", "Au", "Au", "Au", "Au", "Au", "Au"], "positions_angstrom": [[-6.354, 0.158, 5.717], [-6.354, 5.331, 5.717], [-3.177, 0.158, 5.717], [-3.177, 5.331, 5.717], [-0.001, 0.158, 5.717], [-0.001, 5.331, 5.717], [-6.354, 1.953, 5.5], [-6.354, -3.22, 5.5], [-3.178, 1.953, 5.5], [-3.178, 7.125, 5.5], [-0.002, 1.953, 5.5], [-0.002, 7.125, 5.5], [-4.766, 2.57, 6.298], [-4.766, 7.743, 6.298], [-1.59, 2.57, 6.298], [-1.59, 7.743, 6.298], [-7.942, -2.602, 6.298], [-7.942, 2.57, 6.298], [-4.765, 4.512, 6.34], [-4.765, -0.661, 6.34], [-1.589, 4.512, 6.34], [-1.589, -0.661, 6.34], [-7.942, -0.661, 6.34], [-7.942, 4.512, 6.34], [-4.764, 0.008, 8.232], [-4.764, 5.181, 8.232], [-1.588, 0.008, 8.232], [-1.588, 5.181, 8.232], [-7.941, 5.181, 8.232], [-7.941, 0.008, 8.232], [-4.764, 1.957, 8.232], [-4.764, 7.13, 8.232], [-1.588, 1.957, 8.232], [-1.588, 7.13, 8.232], [-7.941, -3.215, 8.232], [-7.941, 1.957, 8.232], [-6.352, 2.588, 9.118], [-6.352, -2.59, 9.114], [-3.177, 2.583, 9.118], [-3.175, 7.758, 9.119], [-0.0, 2.582, 9.113], [-0.0, 7.758, 9.119], [-6.351, 4.539, 9.128], [-6.352, -0.638, 9.116], [-3.178, 4.536, 9.12], [-3.178, -0.636, 9.12], [0.0, 4.533, 9.11], [-0.002, 9.707, 9.114], [-6.347, 0.005, 10.99], [-6.352, 5.178, 11.014], [-3.178, 0.005, 10.997], [-3.18, 5.177, 10.996], [-0.006, 10.344, 10.99], [0.0, 5.172, 10.981], [-6.345, 1.944, 10.98], [-6.35, -3.231, 10.973], [-3.18, 1.943, 10.98], [-3.178, 7.114, 10.982], [-0.003, 1.934, 10.968], [-0.001, 7.109, 10.982], [-4.763, 2.623, 11.862], [-4.765, -2.55, 11.843], [-1.585, 2.607, 11.844], [-1.586, 7.768, 11.876], [-7.944, -2.564, 11.836], [-7.939, 2.595, 11.862], [-4.763, 4.543, 11.874], [-4.765, -0.636, 11.856], [-1.587, 4.523, 11.825], [-1.593, -0.664, 11.83], [-7.94, -0.646, 11.821], [-7.948, 4.51, 11.822], [-12.258, 2.208, 14.264], [-14.362, 5.025, 14.039], [-14.979, 2.39, 14.291], [-17.656, 2.159, 14.312], [-11.251, 4.781, 14.01], [-13.565, 7.579, 14.312], [-16.254, 7.411, 14.222], [-17.417, 4.868, 14.016], [-10.87, 7.413, 14.337], [-14.047, -0.127, 14.036], [-17.695, 9.851, 13.994], [-9.486, 12.524, 14.23], [-10.896, 10.105, 13.986], [-10.886, 2.744, 16.688], [-11.633, 5.474, 16.589], [-13.802, 3.485, 16.638], [-16.035, 1.449, 16.695], [-18.212, -0.463, 16.612], [-12.344, 8.284, 16.712], [-14.606, 6.174, 16.595], [-16.803, 4.284, 16.597], [-9.435, 7.505, 16.753], [-13.141, 10.992, 16.563], [-15.29, 9.03, 16.532], [-17.507, 7.064, 16.703], [-10.186, 10.293, 16.574], [-9.222, 3.058, 19.01], [-9.955, 5.843, 19.01], [-12.154, 3.853, 19.01], [-14.353, 1.864, 19.01], [-16.552, -0.126, 19.01], [-10.688, 8.628, 19.01], [-12.887, 6.639, 19.01], [-15.086, 4.649, 19.01], [-17.285, 2.66, 19.01], [-11.421, 11.414, 19.01], [-13.62, 9.424, 19.01], [-15.819, 7.434, 19.01], [-18.018, 5.445, 19.01], [-12.643, 2.262, 21.377], [-13.376, 5.047, 21.377], [-15.575, 3.058, 21.377], [-17.774, 1.068, 21.377], [-10.444, 4.251, 21.377], [-14.109, 7.832, 21.377], [-16.308, 5.843, 21.377], [-18.507, 3.853, 21.377], [-11.177, 7.037, 21.377], [-14.842, 0.272, 21.377], [-17.041, 8.628, 21.377], [-9.711, 11.811, 21.377], [-11.91, 9.822, 21.377]]}, "structure_relaxed_by_DFT": {"cell_angstrom": [[0.0, 10.345, 0.0], [-9.529, -5.173, 0.0], [0.0, 0.0, 26.877]], "elements": ["Ga", "Ga", "Ga", "Ga", "Ga", "Ga", "N", "N", "N", "N", "N", "N", "Ga", "Ga", "Ga", "Ga", "Ga", "Ga", "N", "N", "N", "N", "N", "N", "Ga", "Ga", "Ga", "Ga", "Ga", "Ga", "N", "N", "N", "N", "N", "N", "Ga", "Ga", "Ga", "Ga", "Ga", "Ga", "N", "N", "N", "N", "N", "N", "Ga", "Ga", "Ga", "Ga", "Ga", "Ga", "N", "N", "N", "N", "N", "N", "Ga", "Ga", "Ga", "Ga", "Ga", "Ga", "N", "N", "N", "N", "N", "N", "Au", "Au", "Au", "Au", "Au", "Au", "Au", "Au", "Au", "Au", "Au", "Au", "Au", "Au", "Au", "Au", "Au", "Au", "Au", "Au", "Au", "Au", "Au", "Au", "Au", "Au", "Au", "Au", "Au", "Au", "Au", "Au", "Au", "Au", "Au", "Au", "Au", "Au", "Au", "Au", "Au", "Au", "Au", "Au", "Au", "Au", "Au", "Au", "Au", "Au", "Au", "Au"], "positions_angstrom": [[-6.354, 0.158, 5.717], [-6.354, 5.331, 5.717], [-3.177, 0.158, 5.717], [-3.177, 5.331, 5.717], [-0.001, 0.158, 5.717], [-0.001, 5.331, 5.717], [-6.354, 1.953, 5.5], [-6.354, -3.22, 5.5], [-3.178, 1.953, 5.5], [-3.178, 7.125, 5.5], [-0.002, 1.953, 5.5], [-0.002, 7.125, 5.5], [-4.766, 2.57, 6.298], [-4.766, 7.743, 6.298], [-1.59, 2.57, 6.298], [-1.59, 7.743, 6.298], [-7.942, -2.602, 6.298], [-7.942, 2.57, 6.298], [-4.765, 4.512, 6.34], [-4.765, -0.661, 6.34], [-1.589, 4.512, 6.34], [-1.589, -0.661, 6.34], [-7.942, -0.661, 6.34], [-7.942, 4.512, 6.34], [-4.764, 0.008, 8.232], [-4.764, 5.181, 8.232], [-1.588, 0.008, 8.232], [-1.588, 5.181, 8.232], [-7.941, 5.181, 8.232], [-7.941, 0.008, 8.232], [-4.764, 1.957, 8.232], [-4.764, 7.13, 8.232], [-1.588, 1.957, 8.232], [-1.588, 7.13, 8.232], [-7.941, -3.215, 8.232], [-7.941, 1.957, 8.232], [-6.352, 2.587, 9.113], [-6.352, -2.592, 9.109], [-3.178, 2.581, 9.115], [-3.175, 7.757, 9.114], [-0.001, 2.58, 9.109], [-0.001, 7.757, 9.114], [-6.351, 4.536, 9.119], [-6.352, -0.642, 9.105], [-3.177, 4.532, 9.111], [-3.178, -0.639, 9.111], [0.0, 4.529, 9.099], [-0.002, 9.705, 9.107], [-6.346, -0.004, 10.974], [-6.349, 5.172, 11.001], [-3.178, -0.003, 10.988], [-3.184, 5.168, 10.982], [-0.007, 10.338, 10.981], [-0.001, 5.164, 10.964], [-6.347, 1.932, 10.966], [-6.35, -3.24, 10.962], [-3.182, 1.933, 10.972], [-3.178, 7.104, 10.97], [-0.003, 1.927, 10.962], [-0.004, 7.099, 10.971], [-4.771, 2.608, 11.857], [-4.761, -2.558, 11.833], [-1.591, 2.599, 11.827], [-1.588, 7.759, 11.868], [-7.94, -2.57, 11.816], [-7.941, 2.585, 11.851], [-4.763, 4.518, 11.835], [-4.765, -0.654, 11.816], [-1.588, 4.502, 11.781], [-1.592, -0.681, 11.798], [-7.942, -0.664, 11.778], [-7.946, 4.493, 11.781], [-12.24, 2.16, 14.214], [-14.381, 4.988, 13.996], [-14.948, 2.344, 14.25], [-17.628, 2.143, 14.274], [-11.241, 4.748, 13.974], [-13.541, 7.527, 14.274], [-16.234, 7.393, 14.168], [-17.416, 4.852, 13.958], [-10.849, 7.377, 14.296], [-14.058, -0.181, 13.989], [-17.659, 9.841, 13.941], [-9.472, 12.514, 14.185], [-10.887, 10.073, 13.924], [-10.883, 2.766, 16.585], [-11.646, 5.5, 16.516], [-13.788, 3.497, 16.53], [-16.054, 1.428, 16.594], [-18.215, -0.476, 16.525], [-12.324, 8.315, 16.604], [-14.624, 6.172, 16.52], [-16.796, 4.254, 16.505], [-9.436, 7.505, 16.658], [-13.17, 10.999, 16.485], [-15.3, 9.015, 16.421], [-17.512, 7.044, 16.605], [-10.181, 10.305, 16.488], [-9.232, 3.055, 18.86], [-9.965, 5.84, 18.86], [-12.164, 3.85, 18.86], [-14.363, 1.861, 18.86], [-16.562, -0.129, 18.86], [-10.698, 8.625, 18.86], [-12.897, 6.636, 18.86], [-15.096, 4.646, 18.86], [-17.294, 2.657, 18.86], [-11.431, 11.41, 18.86], [-13.63, 9.421, 18.86], [-15.828, 7.432, 18.86], [-18.028, 5.442, 18.86], [-12.652, 2.259, 21.227], [-13.385, 5.044, 21.227], [-15.584, 3.055, 21.227], [-17.783, 1.065, 21.227], [-10.453, 4.248, 21.227], [-14.118, 7.829, 21.227], [-16.317, 5.84, 21.227], [-18.516, 3.85, 21.227], [-11.186, 7.034, 21.227], [-14.851, 0.269, 21.227], [-17.05, 8.625, 21.227], [-9.72, 11.808, 21.227], [-11.919, 9.819, 21.227]]}, "notes_on_the_results": {"warnings": ["The first layer's atoms have moved sideways against one another by 0.9 Å in rms, so that layer has turned or rearranged under the rest of the film, and the results are for that structure. In PET-MAD this placing takes 1.08 J/m² to part, against a median of 1.08 for all 16."]}, "run_times": ["search of a film's placings with PET-MAD (124 atoms): 240 s on 16 vCPUs (AMD EPYC).", "r²SCAN+rVV10 relaxation of a slab, 6 runs (52 to 124 atoms): 52 to 1,743 s each on 16 vCPUs (AMD EPYC, Intel Xeon).", "r²SCAN+rVV10 levels of a slab (124 atoms): 156 s on 16 vCPUs (Intel Xeon)."]}